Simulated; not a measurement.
{"formula": "Sr2Zn5Al", "space_group": "Cmcm", "property": "optical response and colour of a metal", "method": {"name": "r²SCAN", "program": "dft", "known_error": "In our tests on 21 metals, its reflectance near 633 nm missed the measured one by 4 percentage points in the median, but by 19 to 28 in copper, TiN and AuAl₂, and in an earlier test by 38 in VN."}, "notes": ["The spectrum is that of independent particles, without local fields or spin–orbit coupling. The free electrons' damping isn't calculated, but taken as 0.1 eV. The transitions between bands are smeared by 0.1 eV, and their lifetimes, which would smooth peaks and dips, are left out.", "A reflectance is a flat surface's at normal incidence, and the colour is that of its mirror reflection in daylight. They and ε are means over polarisations. The film is free-standing and has that mean ε, and the sunlight is AM1.5G. The sphere is far smaller than the wavelength, and a value for a range is a mean over photon energy.", "The lowest plasmon is taken as the first energy at which ε₁ rises through zero with an ε₂ under 2, or under 5 if that zero is sharp. The strongest peak of energy loss can lie far higher. Over 8 eV ε₁ often grazes zero, so the plasmon can be many eV wide, and another zero could have counted. Its energy hasn't been tested against measurement."], "values": {"unscreened_plasma_energy_of_free_electrons_eV": 3.64, "least_unscreened_plasma_energy_over_polarisations_eV": 2.85, "polarisation_of_plasmon_and_onset": "along a", "lowest_plasmon_eV": 11.35, "interband_onset_eV": null, "reflectance_percent": {"450 nm": 54, "550 nm": 66, "633 nm": 68, "650 nm": 68}, "permittivity_at_633_nm": {"ε1": -11, "ε2": 16}, "interband_ε2": {"0.5 eV": 112, "0.75 eV": 64, "1 eV": 45, "1.25 eV": 25, "1.5 eV": 18, "2 eV": 16, "3 eV": 8.5, "5 eV": 3.8}, "plasmonic_quality_−ε1/ε2_at_633_nm": 0.65, "colour_CIELAB": {"L*": 85, "a*": -1, "b*": 10, "C*": 10}, "sunlight_absorbed_by_an_opaque_piece_percent": 31, "daylight_through_a_10_nm_film_percent": 31, "width_of_hyperbolic_range_eV": 0.0, "absorption_of_a_small_sphere_in_water_um2_per_um3": {"400 to 700 nm": 23, "700 to 1350 nm": 4.3}, "mean_interband_ε2_from_800_to_2500_nm": 47}, "structure": {"cell": {"a": 4.56, "b": 16.756, "c": 9.176}, "sites": [["Sr", "4a", 0, 0, 0], ["Sr", "4c", 0, 0.2089, 0.25], ["Zn", "4c", 0, 0.4051, 0.25], ["Zn", "8f", 0, 0.1813, 0.6096], ["Zn", "8f", 0, 0.3487, 0.5142], ["Al", "4c", 0, 0.5636, 0.25]], "relaxed_in": "r²SCAN", "starting_structure": "a calculated one from the Alexandria database"}, "ground_state": {"method": "r²SCAN", "program": "dft", "energy_above_hull_meV_per_atom": 62, "magnetic_order": "none"}, "notes_on_the_results": {"notes": ["The free electrons' plasma energy is 3.64 eV (4.2 along a, 2.8 along b and 3.8 along c). The plasmon is given for light polarised along a, where the crystal conducts best. With the transitions between bands, the lowest plasmon lies at 11.35 eV, where that polarisation's ε₁ rises through zero and ε₂, with the free electrons' part, is 0.54.", "For light polarised along a, the ε₂ of the transitions between bands is already over 1 at 0.3 eV, the lowest energy that is looked at, so no onset is given. A clear window, in which it stays under 1 just above the plasmon, is looked for only where the plasmon lies under 5 eV.", "At 633 nm, by axis, ε is −8.8 + 19i along a, −10 + 21i along b and −12 + 8.7i along c. Depending on the polarisation, it reflects 63% along a, 65% along b and 74% along c, a contrast of 11 points.", "The absorption of a small sphere of it in water has no strong, clear peak between 0.5 and 5 eV, but rises to 136 μm² per μm³ by 5 eV. The sphere's plasmon needs ε₁ near −3.5 and a small ε₂."]}, "run_times": {"this_property": ["r²SCAN single point with independent-particle optics (16 atoms, 192 k-points, 96-point k-mesh for the optics, 205 bands, k·p interpolation between the k-points): 45 s on 16 vCPUs (AMD EPYC)."]}}